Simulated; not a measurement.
{"formula": "Sr2MgTaO6", "space_group": "Fm-3m", "property": "Bader charges", "method": {"name": "r²SCAN, with Bader's analysis of the density", "program": "our DFT code", "known_error": "In our tests on over 100 crystals, our DFT code's and VASP's mean charges of an element differed by 0.01 e in the median, and by about 0.3 e at most, in perchlorates, where our DFT code's match a calculation with all the electrons."}, "notes": ["A Bader charge is not an oxidation state: in a salt it's usually smaller, and in an alloy it also counts how the atoms share the space.", "Our own script averages the atoms' charges, and gives any maximum of the density on a bond between two like atoms of a non-metal or metalloid to those atoms.", "Electrons between the atoms, as in an electride, count as an atom's unless the density has a maximum there.", "The values leave out spin–orbit coupling.", "The remaining notes are on the crystal's structure and ground state.", "r²SCAN can give a metal moments that are too large, or that the real one lacks, and can choose the wrong order."], "caution": "The crystal's structure or ground state is in some doubt; see the notes after the results.", "values": {"mean_charges_e": {"Sr": 1.64, "Mg": 1.76, "Ta": 2.98, "O": -1.34}, "mean_basin_volumes_Å3": {"Sr": 16.4, "Mg": 4.3, "Ta": 8.6, "O": 13.8}}, "structure": {"cell": {"a": 8.006}, "sites": [["Sr", "8c", 0.25, 0.25, 0.25], ["Mg", "4a", 0, 0, 0], ["Ta", "4b", 0.5, 0.5, 0.5], ["O", "24e", 0.2538, 0, 0]], "relaxed_in": "r²SCAN", "starting_structure": "a calculated one from the Alexandria database"}, "ground_state": {"method": "r²SCAN", "program": "our DFT code", "energy_above_hull_meV_per_atom": 87, "magnetic_order": "ferromagnetic"}, "notes_on_the_results": {"notes": ["The remaining notes are on the crystal's structure and ground state.", "The crystal's carriers and moments are those of holes in its anions' p bands. A functional without exact exchange spreads such holes too far, and so can a hybrid on the same symmetric structure. A real crystal would probably trap them, on single anions or in bonds between two, and not be a magnetic metal."]}, "run_times": {"this_property": ["Our DFT code, r²SCAN single point with Bader charges (10 atoms, 9×9×9 k-mesh, spin-polarised): 26 s on 4 vCPUs (AMD EPYC)."]}}